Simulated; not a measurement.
{"title": "Cl* + H* → HCl(g), at facing atoms of two dimer rows (Ge–Cl and Ge–H) on Si(001)-2×1", "sort": "recombinative desorption", "process": "epitaxy on Si from the vapour, or its doping, pretreatment or contamination", "equation": "Cl* + H* → HCl(g)", "surface": "Si(001)-2×1: rows of dimers, eight to a cell. It is clean but for the reacting site. The site is facing atoms of two dimer rows (Ge and Ge), of which the first bears Cl and the second H. In the equation, * marks a group on the surface.", "series": [{"series": "recombinative desorption, as the site changes (reaction: Cl* + H* → HCl(g); crystal: Si; face: (001)-2×1; cover of the other sites: none; site's atoms: Ge and Ge)", "what_changes": "the site", "here": "at facing atoms of two dimer rows (Ge–Cl and Ge–H)"}, {"series": "recombinative desorption, as the reaction changes (crystal: Si; face: (001)-2×1; cover of the other sites: none; site: facing atoms of two dimer rows; site's atoms: Ge and Ge)", "what_changes": "the reaction", "here": "Cl* + H* → HCl(g), at facing atoms of two dimer rows (Ge–Cl and Ge–H)"}, {"series": "recombinative desorption, as the site's atoms change (reaction: Cl* + H* → HCl(g); crystal: Si; face: (001)-2×1; cover of the other sites: none; site: facing atoms of two dimer rows)", "what_changes": "the site's atoms", "here": "at facing atoms of two dimer rows (Ge–Cl and Ge–H)"}, {"series": "recombinative desorption, as the cover of the other sites changes (reaction: Cl* + H* → HCl(g); crystal: Si; face: (001)-2×1; at facing atoms of two dimer rows (Ge–Cl and Ge–H))", "what_changes": "the cover of the other sites", "here": "none"}], "method": {"slab": "The slab has 7 atomic layers, and was built at the bulk's r²SCAN+rVV10 lattice constants. Its lowest two layers are held, as is the underside's ending of H. The top's reconstruction and cover were chosen, and weren't tested against others. For this record DFT relaxed all but the 64 held atoms of the slab's 146 (Ge₂Si₁₁₀H₃₃Cl), in a periodic cell of 15.37 by 15.37 Å at 90° (2.36 nm²) that is 25 Å high.", "dft": "Plane-wave PAW DFT in our DFT code, with a cutoff of 510 eV (around which the plane waves fade out), the single k-point (0.25, 0.25), Gaussian smearing of 0.02 eV and a dipole correction. Each gas is one molecule in a box, at the same cutoff. Structures were converged on r²SCAN+rVV10's own forces, to 0.03 eV/Å unless a doubt says otherwise, by our optimiser, in which a learned potential only chooses the next point. Each energy is then a single point with a search for lower electronic states, magnetic ones included. The values in HSE06-D3(BJ), rev-vdW-DF2 and RPBE are such single points on r²SCAN+rVV10's structures, and not those methods' own minima or saddles. RPBE has no dispersion term, so can put a state that dispersion binds, as it does a large adsorbed molecule, far too high.", "search": "Paths were searched with the potential PET-MAD (PET-MAD-S 1.6, learned from r²SCAN without spin), with D3(BJ) added. From 1 choice of reacting atoms it relaxed 95 poses with the bonds half made, tried to climb from 1 of them to saddles, and drove the bonds from 10 other starts, and found 11 paths, repeats included. One of the lowest paths was then tried in DFT. Each saddle has a negative curvature in DFT, and was followed down on both sides. A lower path, or another reaction altogether, may exist.", "zero_point_terms": "They are harmonic, from the vibrations of 10 atoms at and around the reacting bonds, with all the others held. Each is for r²SCAN+rVV10's own states, and needn't suit a method whose value is between others."}, "known_errors": ["This sort of step missed our check against measurements. Against 6 measured barriers to the desorption of H₂ from Si, Ge and diamond, and of HCl and HBr from Ge, with zero-point terms added and the lowest of our mechanisms for each, r²SCAN+rVV10 was off by 0.33 eV on average (15% of their mean size), and too high in 4. On the same structures the error was 0.34 eV (15%) in HSE06-D3(BJ), 0.43 eV (19%) in rev-vdW-DF2, 0.49 eV (21%) in RPBE. Of 8 differences over 0.3 eV between those cases, r²SCAN+rVV10 had the right sign in 8, and was off by 0.63 eV (39%) on average. Most of the references rest on desorption peaks with an assumed prefactor, and are uncertain by about 15%. The largest misses, on diamond, are each for one mechanism. ", "In 94 random steps of this kind, a second search with two to four times the tries found a path more than 0.1 eV lower, or one with no barrier, in 6, where barriers averaged 1.0 eV. Six slower ones hadn't ended, and neither search can find a mechanism that wasn't among its routes.", "On our structures, mostly of non-metals, VASP's single points repeated 133 of r²SCAN+rVV10's barriers to 0.008 eV on average (1% of their mean size), and 159 reaction energies to 0.012 eV (1%). A finer k-mesh moved such values by under 0.01 eV on average (under 1%), and by 0.17 eV at most.", "Energies are electronic ones, extrapolated to no smearing, with no zero-point, thermal or entropy terms and no spin–orbit coupling. They hold for this slab and coverage, and the slab's size wasn't varied for this case."], "doubts": ["Some of these results are doubtful; see the notes after them."], "reacting_bonds": {"site_and_mechanism": "the two groups join and leave", "bonds_to_form": ["Cl146–H145"], "bonds_to_break": ["Ge10–H145"], "bonds_free_to_break_or_stay": ["Ge11–Cl146"]}, "outcome": "One saddle was found on the path. The path's largest rise is from the surface before the step to the products apart.", "values": [{"quantity": "barrier", "definition": "The energy of the saddle less that of the surface before the step. The path itself starts 0.24 eV above the latter, and no barrier between those two was calculated.", "eV": {"r²SCAN+rVV10": 1.5, "HSE06-D3(BJ)": 1.47, "rev-vdW-DF2": 1.02, "RPBE": 1.12}, "agreement": "The slab's 3 methods with dispersion span 0.48 eV, or 32% of r²SCAN+rVV10's value.", "zero_point_term_to_add_eV": {"r²SCAN+rVV10": -0.12}}, {"quantity": "reverse barrier", "definition": "The energy of the saddle less that of the path's end.", "eV": {"r²SCAN+rVV10": 0.09, "HSE06-D3(BJ)": 0.19, "rev-vdW-DF2": 0.1, "RPBE": 0.19}, "agreement": "The slab's 3 methods with dispersion span 0.10 eV.", "zero_point_term_to_add_eV": {"r²SCAN+rVV10": -0.08}}, {"quantity": "largest rise", "definition": "Each method's own largest rise from one state to a later one, between the reactants and the products, among the states that it calculated. In r²SCAN+rVV10 it's from the surface before the step to the products apart.", "eV": {"r²SCAN+rVV10": 1.81, "HSE06-D3(BJ)": 1.7, "rev-vdW-DF2": 1.3, "RPBE": 1.12}, "agreement": "The slab's 3 methods with dispersion span 0.51 eV, or 28% of r²SCAN+rVV10's value.", "zero_point_term_to_add_eV": {"r²SCAN+rVV10": -0.07}}, {"quantity": "reaction energy", "definition": "The energy of the products apart less that of the surface before the step. It's negative where the step releases energy. The surface after is the lowest of 3 relaxed forms.", "eV": {"r²SCAN+rVV10": 1.81, "HSE06-D3(BJ)": 1.7, "rev-vdW-DF2": 1.3, "RPBE": 0.96}, "agreement": "The slab's 3 methods with dispersion agree on the sign, and span 0.51 eV, or 28% of r²SCAN+rVV10's value. RPBE, without dispersion, has the same sign as r²SCAN+rVV10.", "zero_point_term_to_add_eV": {"r²SCAN+rVV10": -0.07}}, {"quantity": "reaction energy before anything leaves", "definition": "The energy of the path's end less that of the surface before the step.", "eV": {"r²SCAN+rVV10": 1.41, "HSE06-D3(BJ)": 1.27, "rev-vdW-DF2": 0.92, "RPBE": 0.94}, "agreement": "The slab's 3 methods with dispersion agree on the sign, and span 0.49 eV, or 35% of r²SCAN+rVV10's value. RPBE, without dispersion, has the same sign as r²SCAN+rVV10.", "zero_point_term_to_add_eV": {"r²SCAN+rVV10": -0.04}}, {"quantity": "desorption energy of what leaves", "definition": "The energy of the products apart less that of the path's end. It includes the surface's relaxation afterwards, and no barrier to it was searched for.", "eV": {"r²SCAN+rVV10": 0.4, "HSE06-D3(BJ)": 0.43, "rev-vdW-DF2": 0.38, "RPBE": 0.03}, "agreement": "The slab's 3 methods with dispersion agree on the sign, and span 0.05 eV, or 12% of r²SCAN+rVV10's value.", "zero_point_term_to_add_eV": {"r²SCAN+rVV10": -0.03}}], "rate_constants": {"about": "log₁₀ of rates in s⁻¹ over one saddle at one site, by harmonic transition-state theory. Each takes its method's energies, and r²SCAN+rVV10's quantum vibrations of the atoms that the zero-point terms cover, with those under 50 cm⁻¹ raised to that. The spread is that of the methods with dispersion. It isn't the whole error, since tunnelling, other paths, anharmonic motion and the other atoms' entropy are left out. None is given where a barrier is too low for the theory, or from a molecule that the method binds by under 3kT. They haven't been checked against measurements, and aren't rates of growth or etching.", "tables": [{"of": "From the surface before the step over the saddle. The products lie above this saddle, so the whole step can be far slower.", "rates": [{"celsius": 400, "log10_per_second": {"r²SCAN+rVV10": 2.7, "HSE06-D3(BJ)": 3.0, "rev-vdW-DF2": 6.3, "RPBE": 5.6}, "spread_in_decades": 3.6}, {"celsius": 600, "log10_per_second": {"r²SCAN+rVV10": 5.2, "HSE06-D3(BJ)": 5.4, "rev-vdW-DF2": 8.0, "RPBE": 7.4}, "spread_in_decades": 2.8}, {"celsius": 800, "log10_per_second": {"r²SCAN+rVV10": 6.8, "HSE06-D3(BJ)": 6.9, "rev-vdW-DF2": 9.0, "RPBE": 8.5}, "spread_in_decades": 2.2}, {"celsius": 1000, "log10_per_second": {"r²SCAN+rVV10": 7.8, "HSE06-D3(BJ)": 8.0, "rev-vdW-DF2": 9.7, "RPBE": 9.3}, "spread_in_decades": 1.9}]}, {"of": "Backwards from the path's end over the saddle. The molecule can desorb instead, so this doesn't rank gases by how readily they react.", "rates": [{"celsius": 400, "log10_per_second": {"r²SCAN+rVV10": null, "HSE06-D3(BJ)": 11.1, "rev-vdW-DF2": null, "RPBE": null}}, {"celsius": 600, "log10_per_second": {"r²SCAN+rVV10": null, "HSE06-D3(BJ)": 11.3, "rev-vdW-DF2": null, "RPBE": null}}, {"celsius": 800, "log10_per_second": {"r²SCAN+rVV10": null, "HSE06-D3(BJ)": 11.4, "rev-vdW-DF2": null, "RPBE": null}}, {"celsius": 1000, "log10_per_second": {"r²SCAN+rVV10": null, "HSE06-D3(BJ)": 11.5, "rev-vdW-DF2": null, "RPBE": null}}]}]}, "notes": ["HSE06-D3(BJ)'s values are less sure, since the program warned of the surface before the step, the saddle, the path's end and the surface after the step (dispersion reference change)."], "states": {"about": "All of these are r²SCAN+rVV10's, unless a key names another method. An atom's number is its place in the cell, and a bonded neighbour is any atom within about 1.3 times the sum of the covalent radii, which at a saddle can be a mere contact. Energies count from the surface before the step, with any arriving gas far away. An imaginary wavenumber is from DFT's curvature along a direction that the optimiser's model gave, so its size is a lower limit. Stiff vibrations are the harmonic ones above 1300 cm⁻¹, of the atoms around the reacting bonds alone. Bader's charges are left out where their basins were doubtful, and on a slab with covalent bonds between like atoms, where their signs can mislead. Löwdin's are on another scale, and are too positive by the electrons that their orbitals miss, as their mean shows. Atoms' moments are Hirshfeld's. A slab's gap and edges are those of the whole thin slab at its k-points, surface states and underside included, so they aren't the material's own. Those points omit Γ, so they can overstate even the slab's gap, and serve only to compare states. Where a molecule has no bound empty level, its LUMO is a state of its box. The dipole is the whole cell's, and is positive where its positive end is on top.", "in_order": [{"state": "the surface before the step", "is": "a minimum", "energy_eV": 0.0, "lengths_Å": {"Cl146–H145": 3.89, "Ge10–H145": 1.53, "Ge11–Cl146": 2.19}, "stiff_vibrations_per_cm": [2090], "bonded_neighbours_Å": {"Ge10": "H145 1.53, Si26 2.40, Si22 2.40, Si9 2.43", "Ge11": "Cl146 2.19, Si23 2.40, Si27 2.40, Si12 2.46", "H145": "Ge10 1.53", "Cl146": "Ge11 2.19"}, "loewdin_charges_e": {"Ge10": 0.07, "Ge11": 0.26, "H145": 0.01, "Cl146": -0.27, "mean of all atoms": 0.04}, "moments_muB": {"cell": 0.0, "Si9": 0.58, "Si12": -0.57}, "gap_eV": {"r²SCAN+rVV10": 0.6, "HSE06-D3(BJ)": 0.92}, "band_edges_from_the_vacuum_eV": {"r²SCAN+rVV10": {"highest_filled": -5.33, "lowest_empty": -4.74}, "HSE06-D3(BJ)": {"highest_filled": -5.48, "lowest_empty": -4.56}}, "dipole_e_Å": -0.43}, {"state": "the path's start", "is": "a minimum", "energy_eV": 0.24, "lengths_Å": {"Cl146–H145": 3.88, "Ge10–H145": 1.53, "Ge11–Cl146": 2.21}}, {"state": "the saddle", "is": "a saddle", "energy_eV": 1.5, "lengths_Å": {"Cl146–H145": 1.52, "Ge10–H145": 1.92, "Ge11–Cl146": 2.66}, "angles_deg": {"Ge10–H145–Cl146": 168, "Ge11–Cl146–H145": 119}, "imaginary_wavenumber_per_cm": 418, "bonded_neighbours_Å": {"Ge10": "H145 1.92, Si22 2.43, Si26 2.43, Si9 2.47", "Ge11": "Si27 2.38, Si23 2.38, Si12 2.54, Cl146 2.66", "H145": "Cl146 1.52, Ge10 1.92", "Cl146": "H145 1.52, Ge11 2.66"}, "loewdin_charges_e": {"Ge10": -0.14, "Ge11": 0.21, "H145": 0.15, "Cl146": -0.18, "mean of all atoms": 0.04}, "gap_eV": {"r²SCAN+rVV10": 0.5, "HSE06-D3(BJ)": 0.87}, "dipole_e_Å": -0.37}, {"state": "the path's end", "is": "a minimum", "energy_eV": 1.41, "lengths_Å": {"Cl146–H145": 1.32, "Ge10–H145": 2.5, "Ge11–Cl146": 2.94}, "stiff_vibrations_per_cm": [2389], "bonded_neighbours_Å": {"Ge10": "Si9 2.45, Si22 2.46, Si26 2.46", "Ge11": "Si27 2.38, Si23 2.38, Si12 2.46", "H145": "Cl146 1.32", "Cl146": "H145 1.32"}, "loewdin_charges_e": {"Ge10": -0.23, "Ge11": 0.19, "H145": 0.24, "Cl146": -0.11, "mean of all atoms": 0.04}, "gap_eV": {"r²SCAN+rVV10": 0.59, "HSE06-D3(BJ)": 0.96}, "dipole_e_Å": -0.29}, {"state": "the surface after the step", "is": "a minimum", "bonded_neighbours_Å": {"Ge10": "Si9 2.45, Si22 2.47, Si26 2.47", "Ge11": "Si27 2.38, Si23 2.38, Si12 2.41"}, "loewdin_charges_e": {"Ge10": -0.16, "Ge11": 0.17, "mean of all atoms": 0.04}, "gap_eV": {"r²SCAN+rVV10": 0.61, "HSE06-D3(BJ)": 0.99}, "band_edges_from_the_vacuum_eV": {"r²SCAN+rVV10": {"highest_filled": -5.33, "lowest_empty": -4.73}, "HSE06-D3(BJ)": {"highest_filled": -5.49, "lowest_empty": -4.5}}, "dipole_e_Å": -0.29}, {"state": "the leaving gas", "is": "a molecule of HCl", "lengths_Å": {"Cl146–H145": 1.28}, "stiff_vibrations_per_cm": [2970], "bonded_neighbours_Å": {"H145": "Cl146 1.28", "Cl146": "H145 1.28"}, "loewdin_charges_e": {"H145": 0.28, "Cl146": -0.19, "mean of all atoms": 0.05}, "homo_lumo_gap_eV": {"r²SCAN+rVV10": 7.77, "HSE06-D3(BJ)": 8.29}}]}, "structures": {"about": "Positions in Å of the reacting groups and the atoms that hold them, with the vacuum along +z. The slab is periodic in its plane, so two bonded atoms may be printed a cell apart. The minima and saddles are r²SCAN+rVV10's.", "the path's start": "Si9 0.75 7.69 14.57; Ge10 3.14 7.69 15.01; Ge11 8.47 7.69 14.97; Si12 10.95 7.69 15.37; Si22 3.80 5.77 13.74; Si23 7.83 5.68 13.80; Si26 3.80 9.61 13.74; Si27 7.83 9.69 13.80; H145 3.51 7.69 16.50; Cl146 7.38 7.69 16.90", "the saddle": "Si9 0.98 7.69 14.64; Ge10 3.37 7.69 15.24; Ge11 8.41 7.69 14.76; Si12 10.86 7.69 15.41; Si22 3.78 5.82 13.74; Si23 7.79 5.63 13.75; Si26 3.78 9.55 13.74; Si27 7.79 9.75 13.75; H145 5.05 7.69 16.17; Cl146 6.51 7.69 16.62", "the path's end": "Si9 0.97 7.69 14.59; Ge10 3.30 7.69 15.36; Ge11 8.57 7.69 14.67; Si12 10.93 7.69 15.36; Si22 3.76 5.86 13.78; Si23 7.79 5.62 13.76; Si26 3.76 9.52 13.79; Si27 7.79 9.75 13.76; H145 5.55 7.69 16.45; Cl146 6.76 7.69 16.99"}, "notes_on_the_results": {"doubts": ["A further relaxation, which began with an unpaired electron on each lone dangling bond, lowered the surface before the step by 0.24 eV in r²SCAN+rVV10, and the values use that form. The way to it wasn't calculated, and any other state with two such bonds may be too high by about as much."]}, "run_times": ["relaxations with the learned potential PET-MAD and D3(BJ) (146 atoms): 76 s on 8 vCPUs (AMD EPYC).", "r²SCAN+rVV10 relaxation in our DFT code, with the learned potential PET-MAD choosing the steps, 8 runs (144 to 148 atoms): 95 to 210 s each on 16 vCPUs (AMD EPYC, Intel Xeon).", "r²SCAN+rVV10 single point in our DFT code, with a search for lower electronic states, 11 runs (144 to 146 atoms): 191 to 593 s each on 16 vCPUs (AMD EPYC).", "search for the step's paths with the learned potential PET-MAD and D3(BJ) (146 atoms): 1,039 s on 16 vCPUs (AMD EPYC).", "r²SCAN+rVV10 search for saddles and their ends in our DFT code, with the learned potential PET-MAD choosing the steps (146 atoms): 1,054 s on 16 vCPUs (AMD EPYC).", "r²SCAN+rVV10 relaxation of a molecule in our DFT code, with the learned potential PET-MAD choosing the steps (2 atoms): 20 s on 8 vCPUs (AMD EPYC).", "r²SCAN+rVV10 single point of a molecule in our DFT code, with a search for lower electronic states (2 atoms): 22 s on 8 vCPUs (AMD EPYC).", "rev-vdW-DF2 single point of a molecule in our DFT code, with a search for lower electronic states (2 atoms): 19 s on 8 vCPUs (AMD EPYC).", "RPBE single point of a molecule in our DFT code, with a search for lower electronic states (2 atoms): 8 s on 8 vCPUs (Intel Xeon).", "HSE06-D3(BJ) single point of a molecule in our DFT code, with a search for lower electronic states (2 atoms): 18 s on 8 vCPUs (AMD EPYC).", "rev-vdW-DF2 single point in our DFT code, with a search for lower electronic states (146 atoms): 283 s on 16 vCPUs (Intel Xeon).", "RPBE single point in our DFT code, with a search for lower electronic states (146 atoms): 110 s on 16 vCPUs (AMD EPYC).", "HSE06-D3(BJ) single point in our DFT code, with a search for lower electronic states (146 atoms): 1,268 s on 16 vCPUs (Intel Xeon).", "rev-vdW-DF2 single points on 3 structures in our DFT code, with a search for lower electronic states (146 atoms): 256 s on 16 vCPUs (AMD EPYC).", "RPBE single points on 3 structures in our DFT code, with a search for lower electronic states (146 atoms): 225 s on 16 vCPUs (AMD EPYC).", "HSE06-D3(BJ) single points on 3 structures in our DFT code, with a search for lower electronic states (146 atoms): 67 s on one H200.", "r²SCAN+rVV10 force constants by finite differences in our DFT code, 4 runs (144 to 146 atoms): 823 to 3,511 s each on 16 vCPUs (AMD EPYC, Intel Xeon).", "r²SCAN+rVV10 force constants by finite differences in our DFT code (2 atoms): 42 s on 8 vCPUs (Intel Xeon)."]}